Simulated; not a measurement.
{"formula": "Ra2Ca2Bi2S", "space_group": "I4/mmm", "property": "effective masses", "method": {"name": "r²SCAN+rVV10 without spin–orbit coupling or phonons, as the bare bands' conductivity masses, averaged over each edge's carriers at 300 K", "program": "The DFT code and BoltzTraP2 26.3.1", "known_error": "In our tests on two lead chalcogenides, of whose gaps spin–orbit coupling takes much, masses without it were about four times the measured ones or more."}, "notes": ["A carrier's mass is the harmonic mean over directions.", "The distance to the next band is the least at one k-point, among the states within 0.1 eV of the edge.", "Spin–orbit coupling splits a degenerate valence top, and can make the holes' density-of-states mass lighter.", "Coordinates of k are in the reciprocal axes of the conventional cell.", "The remaining notes are on the crystal's structure and ground state.", "Nearly all the compounds of Ra from which the hull is built are copies of like elements' compounds, so a missing competing phase is likelier than usual.", "The ground state's two gaps alone don't show whether spin–orbit coupling has inverted the bands.", "Without spin–orbit coupling, the gap in r²SCAN+rVV10 of a compound of Pb, Bi or Po can be far wider than the real one, as it is in PbTe and Bi₂Te₃.", "With spin–orbit coupling a gap in r²SCAN+rVV10 is usually too narrow, unless the bands are inverted, so it needn't be nearer the real one than the gap without."], "caution": "Some of these results are doubtful; see the notes after them.", "values": {"electron_mass_mₑ": 0.27, "electron_masses_by_direction_mₑ": {"in the ab plane": 0.2, "along c": 1.2}, "electron_density_of_states_mass_mₑ": 0.33, "effective_density_of_conduction_states_at_300_K_per_cm3": 4.8e+18, "conduction_bottom_at": "zone-boundary point k = (0, 0, 1)", "distance_to_the_next_conduction_band_eV": 0.56, "hole_mass_mₑ": 0.33, "hole_masses_by_direction_mₑ": {"in the ab plane": 0.24, "along c": 1.4}, "hole_density_of_states_mass_mₑ": 0.81, "effective_density_of_valence_states_at_300_K_per_cm3": 1.8e+19, "valence_top_at": "zone-boundary point k = (0, 0, 1)", "distance_to_the_next_valence_band_eV": 0.0}, "structure": {"cell": {"a": 5.306, "c": 18.61}, "sites": [["Ra", "4e", 0, 0, 0.1733], ["Ca", "4c", 0, 0.5, 0], ["Bi", "4e", 0, 0, 0.3762], ["S", "2a", 0, 0, 0]], "relaxed_in": "r²SCAN+rVV10", "starting_structure": "a guess, made by putting other elements into another crystal's structure, with its cell estimated from like compounds, by learned potentials and a fit to DFT's volumes"}, "ground_state": {"method": "r²SCAN+rVV10", "program": "dft", "energy_above_hull_meV_per_atom": 0, "magnetic_order": "none"}, "notes_on_the_results": {"notes": ["Spin–orbit coupling, which is left out, takes much of HSE06's gap, so the real masses may be far from these, and even several times lighter.", "Two bands meet at the valence top, to within 5 meV.", "Spin–orbit coupling may invert these bands, which would make these masses false."]}, "run_times": {"this_property": ["r²SCAN+rVV10 single point with band energies, 2 runs (7 atoms, 100 k-points): 21 s (bands at 1 k-point) and 25 s (bands at 30 k-points) on 4 vCPUs (Intel Xeon).", "r²SCAN+rVV10 single point with band energies, 5 runs (7 atoms, 100 k-points): from 12 s (bands at 76 k-points) to 30 s (bands at 243 k-points) on 16 vCPUs, summing to 98 s.", "BoltzTraP2, band interpolation and Boltzmann transport (7 atoms, 7 bands, 479 irreducible k-points): 11 s on 4 vCPUs (AMD EPYC).", "Together these used 30 vCPU-minutes."]}}